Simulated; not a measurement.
{"formula": "Cs5N2I4", "space_group": "P2/m", "property": "magnetic ground state among collinear orders", "method": {"name": "r²SCAN+rVV10", "program": "dft", "known_error": "On insulators without a U in our tests, it told rightly whether a magnet has a net moment or is an antiferromagnet in 124 of 135, missed measured ordered moments by 0.4 μB on average, and gave an order to 9 of 22 that really have none. Its competing phases and elements may have used any of our builds. Put on one zero, their energies agreed within 0.13 meV per atom in nine of ten, but about one magnetic run in fifty ended in another state."}, "notes": ["The moments are spins alone, and a site's is that within a sphere whose radius is about 0.4 of its atom's shortest bond.", "A label such as Cs2 counts that element's sites, in the structure's order.", "The values leave out spin–orbit coupling."], "caution": "Some of these results are doubtful; see the notes after them.", "values": {"magnetic_order": "antiferromagnetic", "kind_of_order_is_decided_in_this_method": false, "net_moment_μB_per_formula_unit": 0.0, "site_moments_μB": {"Cs2": [0.01, -0.01], "N": [0.13, -0.13]}, "list_of_orders": [{"order": "spins opposed in none of the N–N pairs at 4.62 Å, all at 9.22 Å and all at 9.67 Å", "energy_meV_per_magnetic_atom": -1.0}, {"order": "spins opposed in all of the N–N pairs at 4.62 Å, none at 9.22 Å and all at 9.67 Å", "energy_meV_per_magnetic_atom": -0.7}, {"order": "spins opposed in all of the N–N pairs at 4.62 Å, all at 9.22 Å and none at 9.67 Å", "energy_meV_per_magnetic_atom": -0.7}, {"order": "spins opposed in none of the N–N pairs at 4.62 Å, none at 9.22 Å and all at 9.67 Å", "energy_meV_per_magnetic_atom": -0.6}, {"order": "the ground state's order (spins opposed in all of the N–N pairs at 4.62 Å, all at 9.22 Å and all at 9.67 Å)", "energy_meV_per_magnetic_atom": -0.5}, {"order": "parallel spins", "energy_meV_per_magnetic_atom": 0}]}, "structure": {"cell": {"a": 9.97, "b": 4.62, "c": 10.325, "beta": 91.71}, "sites": [["Cs", "1a", 0, 0, 0], ["Cs", "2m", 0.2004, 0, 0.4069], ["Cs", "2m", 0.3907, 0, 0.8263], ["N", "2m", 0.4834, 0, 0.5535], ["I", "2n", 0.105, 0.5, 0.7021], ["I", "2n", 0.2996, 0.5, 0.1173]], "relaxed_in": "r²SCAN+rVV10", "starting_structure": "a calculated one from the Alexandria database"}, "ground_state": {"method": "r²SCAN+rVV10", "program": "dft", "energy_above_hull_meV_per_atom": 32}, "notes_on_the_results": {"notes": ["By their coarse meshes of k-points, the list's energies can be several meV off.", "The magnetic order is undecided, since the lowest states are too close to rank with confidence. One of them has a net moment of 1.0 μB per formula unit, and the values are for another. Spins are parallel out to 1.16 Å, and opposed in all of the N–N pairs at 4.62 Å and in all at 4.76 Å. Each spin is spread over several atoms or lies between them. The spin density's absolute value adds up to 1.06 μB per formula unit, and the moments within atomic spheres, without their signs, to 0.30. The state that counts as parallel spins has a net moment of 1.00 μB per formula unit.", "This is the lowest state found from 19 collinear starts. The list's distances and energies, per N, are from rougher runs with fewer k-points, on the structure relaxed from parallel spins. With the full k-points, and relaxed only where that promised a gain, this state lies 0.5 meV per N below parallel spins. Relaxing this order promised next to no gain, so its structure is the one to which the parallel start relaxed. Most of the moment lies outside the spheres of the atoms that count as magnetic, so these energies aren't couplings between those atoms' spins. In the rougher runs, an opposed order at −0.5 meV per N has a gap in r²SCAN+rVV10 that is 0.11 eV wider than parallel spins'. The list leaves out the starts that lost their opposed spins, or that were compared only on other k-points, and some higher states.", "Where a spin is spread over several atoms, as here, the gap in r²SCAN+rVV10 was typically about half of HSE06's in our tests.", "Another opposed order of its spins, which wasn't relaxed, may lie as low, and would have somewhat different moments and bands."]}}